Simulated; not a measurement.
{"series": "Loss of an alkene from X in Ti(NMe2)3X, in the gas", "what_changes": "the ligand X", "about": "These values are gathered from the members' own records, and the series may have further members that aren't given here. A pair of members is compared in the methods that have both. The methods disagree on it if two put it in opposite orders, each by more than any stated margin, and it's otherwise too close to tell if one is within that margin. Signs are counted likewise. A percentage is null where the mean size is within the margin. Agreement between methods doesn't show that they're right.", "quantities": [{"quantity": "the reaction's enthalpy at 298 K, in kJ/mol", "methods_and_checks": ["Single points, in Gaussian bases, on PBE0-D3(BJ) structures, with shared vibrational and spin–orbit terms. CCSD(T) is in a triple-zeta basis, with MP2's correction to quadruple zeta. A member may never have been made. The check that follows covers only the members that are marked as within it. On 16 measured enthalpies of reductive elimination (of H2, CH4, SiH4 or a halogen, mostly from groups 13 and 14), ωB97M-V is off by a mean of 11 kJ/mol (3.7%), and passes the marks that were set beforehand."], "members": [{"member": "Ti(NHEt)(NMe2)3 (X = NHEt, ethylamido)", "ωB97M-V": 68.6, "PBE0-D3(BJ)": 84.9, "r²SCAN-D4": 75.2, "ωB97M(2)": 72.2, "CCSD(T)": 68.0}, {"member": "Ti(NHtBu)(NMe2)3 (X = NHtBu, tert-butylamido)", "ωB97M-V": 69.4, "PBE0-D3(BJ)": 76.4, "r²SCAN-D4": 69.2, "ωB97M(2)": 74.7, "CCSD(T)": 73.9}, {"member": "Ti(NMe2)3(NEt2) (X = NEt2, diethylamido)", "ωB97M-V": 78.5, "PBE0-D3(BJ)": 92.7, "r²SCAN-D4": 82.7, "ωB97M(2)": 82.4, "CCSD(T)": 78.3}, {"member": "Ti(NMe2)3(NiPr2) (X = NiPr2, diisopropylamido)", "ωB97M-V": 70.9, "PBE0-D3(BJ)": 78.5, "r²SCAN-D4": 69.3, "ωB97M(2)": 75.4}, {"member": "Ti(NMe2)3(OEt) (X = OEt, ethoxo)", "ωB97M-V": 64.6, "PBE0-D3(BJ)": 79.5, "r²SCAN-D4": 72.6, "ωB97M(2)": 68.4, "CCSD(T)": 63.8}, {"member": "Ti(NMe2)3(OiPr) (X = OiPr, isopropoxo)", "ωB97M-V": 71.0, "PBE0-D3(BJ)": 81.7, "r²SCAN-D4": 75.7, "ωB97M(2)": 75.8, "CCSD(T)": 72.9}, {"member": "Ti(NMe2)3(OtBu) (X = OtBu, tert-butoxo)", "ωB97M-V": 75.0, "PBE0-D3(BJ)": 81.1, "r²SCAN-D4": 77.0, "ωB97M(2)": 80.7, "CCSD(T)": 79.1}, {"member": "Ti(NMe2)3(StBu) (X = StBu, tert-butanethiolato)", "ωB97M-V": 62.8, "PBE0-D3(BJ)": 71.4, "r²SCAN-D4": 62.9, "ωB97M(2)": 67.6, "CCSD(T)": 67.1}], "agreement": {"margin": 4.0, "all methods": {"on_each_member's_sign": {"agree": 8, "disagree": 0}, "on_each_pair's_order": {"agree": 11, "disagree": 1, "too_close_to_tell": 16}}, "PBE0-D3(BJ) against ωB97M-V": {"on_each_member's_sign": {"agree": 8, "disagree": 0}, "on_each_pair's_order": {"agree": 12, "disagree": 0, "too_close_to_tell": 16}, "mean_difference": 10.7, "mean_absolute_difference_as_percent_of_the_mean_size": 15.2, "mean_absolute_difference_in_changes_between_members_as_percent_of_their_mean_size": 77.8}, "r²SCAN-D4 against ωB97M-V": {"on_each_member's_sign": {"agree": 8, "disagree": 0}, "on_each_pair's_order": {"agree": 14, "disagree": 0, "too_close_to_tell": 14}, "mean_difference": 2.98, "mean_absolute_difference_as_percent_of_the_mean_size": 4.9, "mean_absolute_difference_in_changes_between_members_as_percent_of_their_mean_size": 68.7}, "ωB97M(2) against ωB97M-V": {"on_each_member's_sign": {"agree": 8, "disagree": 0}, "on_each_pair's_order": {"agree": 18, "disagree": 0, "too_close_to_tell": 10}, "mean_difference": 4.55, "mean_absolute_difference_as_percent_of_the_mean_size": 6.5, "mean_absolute_difference_in_changes_between_members_as_percent_of_their_mean_size": 14.8}, "CCSD(T) against ωB97M-V": {"on_each_member's_sign": {"agree": 7, "disagree": 0}, "on_each_pair's_order": {"agree": 13, "disagree": 0, "too_close_to_tell": 8}, "mean_difference": 1.89, "mean_absolute_difference_as_percent_of_the_mean_size": 3.3, "mean_absolute_difference_in_changes_between_members_as_percent_of_their_mean_size": 42.7}}}, {"quantity": "the saddle point's enthalpy over the separate reactants at 298 K, in kJ/mol", "methods_and_checks": ["Single points, in Gaussian bases, on PBE0-D3(BJ) structures, with shared vibrational and spin–orbit terms. CCSD(T) is in a triple-zeta basis, with MP2's correction to quadruple zeta. A member may never have been made. The check that follows covers only the members that are marked as within it. A check on 9 measured activation energies (of β-hydride elimination from alkyls of B, Al and Ga, and of the decay of SiH4, Si2H6 and GeH4) missed its marks, as only 5 gave a saddle in PBE0. With ωB97M-V added for such saddles, 9 of the same cases give one, and ωB97M-V is off by a mean of 10 kJ/mol (6.3%), and most on Si2H6, whose saddle lies under its products. Its changes between like molecules are 83% off, and too few are clear for a verdict."], "members": [{"member": "Ti(NHEt)(NMe2)3 (X = NHEt, ethylamido)", "ωB97M-V": 272.1, "PBE0-D3(BJ)": 263.0, "r²SCAN-D4": 256.6, "ωB97M(2)": 271.2, "CCSD(T)": 270.5}, {"member": "Ti(NHtBu)(NMe2)3 (X = NHtBu, tert-butylamido)", "ωB97M-V": 286.0, "PBE0-D3(BJ)": 275.1, "r²SCAN-D4": 268.2, "ωB97M(2)": 285.3, "CCSD(T)": 284.9}, {"member": "Ti(NMe2)3(NEt2) (X = NEt2, diethylamido)", "ωB97M-V": 267.9, "PBE0-D3(BJ)": 261.5, "r²SCAN-D4": 254.3, "ωB97M(2)": 267.6, "CCSD(T)": 266.7}, {"member": "Ti(NMe2)3(NiPr2) (X = NiPr2, diisopropylamido)", "ωB97M-V": 281.4, "PBE0-D3(BJ)": 272.6, "r²SCAN-D4": 264.2, "ωB97M(2)": 282.2}, {"member": "Ti(NMe2)3(OEt) (X = OEt, ethoxo)", "ωB97M-V": 271.8, "PBE0-D3(BJ)": 267.8, "r²SCAN-D4": 253.9, "ωB97M(2)": 271.1, "CCSD(T)": 273.0}, {"member": "Ti(NMe2)3(OiPr) (X = OiPr, isopropoxo)", "ωB97M-V": 263.8, "PBE0-D3(BJ)": 258.6, "r²SCAN-D4": 241.6, "ωB97M(2)": 263.2, "CCSD(T)": 268.1}, {"member": "Ti(NMe2)3(OtBu) (X = OtBu, tert-butoxo)", "note": "PBE0-D3(BJ) gave no saddle here that could be followed down to both sides, so for this barrier the structures and vibrations of the saddle and the reactants are ωB97M-V's.", "ωB97M-V": 245.7, "PBE0-D3(BJ)": 240.8, "r²SCAN-D4": 224.5, "ωB97M(2)": 246.0, "CCSD(T)": 256.0}], "agreement": {"margin": 4.0, "all methods": {"on_each_member's_sign": {"agree": 7, "disagree": 0}, "on_each_pair's_order": {"agree": 15, "disagree": 0, "too_close_to_tell": 6}}, "PBE0-D3(BJ) against ωB97M-V": {"on_each_member's_sign": {"agree": 7, "disagree": 0}, "on_each_pair's_order": {"agree": 16, "disagree": 0, "too_close_to_tell": 5}, "mean_difference": -7.04, "mean_absolute_difference_as_percent_of_the_mean_size": 2.6, "mean_absolute_difference_in_changes_between_members_as_percent_of_their_mean_size": 20.4}, "r²SCAN-D4 against ωB97M-V": {"on_each_member's_sign": {"agree": 7, "disagree": 0}, "on_each_pair's_order": {"agree": 17, "disagree": 0, "too_close_to_tell": 4}, "mean_difference": -17.9, "mean_absolute_difference_as_percent_of_the_mean_size": 6.6, "mean_absolute_difference_in_changes_between_members_as_percent_of_their_mean_size": 23.6}, "ωB97M(2) against ωB97M-V": {"on_each_member's_sign": {"agree": 7, "disagree": 0}, "on_each_pair's_order": {"agree": 17, "disagree": 0, "too_close_to_tell": 4}, "mean_difference": -0.3, "mean_absolute_difference_as_percent_of_the_mean_size": 0.2, "mean_absolute_difference_in_changes_between_members_as_percent_of_their_mean_size": 4.7}, "CCSD(T) against ωB97M-V": {"on_each_member's_sign": {"agree": 6, "disagree": 0}, "on_each_pair's_order": {"agree": 10, "disagree": 0, "too_close_to_tell": 5}, "mean_difference": 1.98, "mean_absolute_difference_as_percent_of_the_mean_size": 1.2, "mean_absolute_difference_in_changes_between_members_as_percent_of_their_mean_size": 34.0}}}]}